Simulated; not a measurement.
{"formula": "YCuSe2", "space_group": "P2/m", "property": "point defect", "of": {"defect": "Mg on Cu's site"}, "method": {"name": "HSE06 supercell at one k-point, with the atoms held where r²SCAN left them after a search in PBEsol, and corrected for its size", "program": "VASP 6.6.1, with our DFT code for the band gap and the permittivities, and pydefect 0.10.1 for the correction"}, "notes": ["Charges from +1 to −1 were calculated, in a supercell of 48 atoms whose images lie 9.5 Å apart. There, at one mean-value k-point, away from Γ, VASP relaxed ten defect structures with PBEsol, and then, with r²SCAN, the best at each charge that the defect held. A relaxation stops, often at its first step in the second functional, once it is predicted to gain under 4 meV more in the first or 8 meV in the second, and that gain is counted. One that runs out of steps may have up to 50 meV left. The size correction (after Kumagai and Oba) uses a static permittivity of 11.6 to 17.1 by axis.", "Only the nearest neighbours are listed, so longer bonds may be left out.", "A shallow level's depth isn't the hybrid's own, since the model takes its mass and permittivity from the study in r²SCAN.", "The remaining notes are on the crystal's structure and ground state.", "r²SCAN puts Cu's and Ag's filled d levels too high, so such a compound's gap is typically 0.6 to 1.1 eV too narrow, and can close."], "caution": "Some of these results are doubtful; see the notes after them.", "values": {"host_band_gap_eV": 1.61, "stable_charges": [1, 0], "further_charges_may_be_stable": true, "transition_levels": [{"charges": "+1/0", "above_valence_band_eV": 1.58, "below_conduction_band_eV": 0.02, "kind": "shallow donor"}]}, "structure": {"cell": {"a": 6.448, "b": 4.07, "c": 7.048, "beta": 91.22}, "sites": [["Y", "1a", 0, 0, 0], ["Y", "1f", 0, 0.5, 0.5], ["Cu", "2m", 0.3663, 0, 0.3397], ["Se", "2m", 0.2532, 0, 0.6718], ["Se", "2n", 0.2557, 0.5, 0.1711]], "relaxed_in": "r²SCAN", "starting_structure": "a calculated one from the Alexandria database"}, "ground_state": {"method": "r²SCAN", "program": "our DFT code", "energy_above_hull_meV_per_atom": 7, "magnetic_order": "none"}, "notes_on_the_results": {"notes": ["VASP then ran HSE06 on two of the defect's structures and on the perfect cell, with the atoms held. Those are the states that were stable in r²SCAN or might become so, and the hybrid hasn't tested any other charge. The valence-band top is the perfect cell's highest level, moved by r²SCAN's step from its k-point to the true top, and the gap of 1.6 eV is HSE06's by our DFT code.", "As the Fermi level rises through the gap, the defect's charge goes from +1 to 0. (+1/0) is shallow: no deeper state of its electron was found, and a hydrogen-like model with a calculated band mass of 0.39 free-electron masses binds it by roughly 0.024 eV. No negative state was found to be stable in the gap.", "Counting from the valence-band top, the study from r²SCAN's energies, in the same gap, has (+1/0) shallow, about 0.024 eV from the conduction-band bottom by a hydrogen-like model.", "At a charge of +1, it has 4 Se at 2.44 to 2.56 Å and 1 Cu at 2.91 Å, where Cu had 4 Se at 2.46 Å and 1 Cu at 2.81 Å.", "In HSE06 some of the charge is in a band at a charge of 0, so that state is left out.", "At a charge of −1 the extra electrons spread widely from each of the search's usual starting structures that settled in PBEsol, whose conduction band lies too low. So four distorted starting structures were relaxed again at a k-point where that band lies 0.40 eV higher. None gave a settled structure with those electrons localised in the gap. A DX centre isn't ruled out.", "These further numbers aren't settled. A state at a charge of 0 isn't counted, since some of the charge is in a band. If it is counted, then by HSE06's own states, at +1 and 0, (+1/0) lies 0.22 eV inside the conduction band. The energy of so spread an electron depends on the cell. At its one k-point, the perfect crystal's lowest empty level lies 0.48 eV above the conduction-band bottom, and the electron gains up to 0.12 eV by exchange with itself.", "Another form of this crystal is 4 meV per atom lower, so this one may be unstable to a distortion that this supercell can't hold."], "on_the_method": {"known_error": "Twenty donors' levels were 0.13 eV from measured ones on average, but the eight deeper than 0.1 eV were 0.3 off and the worst 1.2."}}, "run_times": {"this_property": ["Our DFT code, r²SCAN single point (8 atoms, 48 k-points): 9 s on 4 vCPUs (Intel Xeon).", "Our DFT code, HSE06 single point with band energies (8 atoms, 105 k-points, bands at 3 k-points): 3.4 min on 16 vCPUs (Intel Xeon).", "Our DFT code, r²SCAN single point with band energies (8 atoms, 96 k-points, bands at 4 k-points): 24 s on 4 vCPUs (Intel Xeon).", "Our DFT code, r²SCAN DFPT Γ-point phonons, permittivity and Born charges with their ground state (8 atoms, 128 k-points, 432-point k-mesh for the density and further k-points of its own for the field's response): 4.1 min on 16 vCPUs (Intel Xeon).", "pydefect, finite-size charge corrections, 10 runs: 2 to 3 s each on 4 vCPUs (AMD EPYC), summing to 29 s.", "Its runs, timed or not, include those on the perfect crystal, and the semilocal search for the defect's structures."]}}